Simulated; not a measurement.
{"formula": "PbCdO3", "space_group": "Pnma", "property": "elastic stiffness", "method": {"name": "r²SCAN, from the stresses under strains of about 1% with the atoms relaxed, at 0 K", "program": "dft", "known_error": "In our tests of r²SCAN on semiconductors and insulators without moments, the bulk modulus was typically 6% from the measured one (167 crystals), and the shear modulus 4%, mostly too high (57). The strained cells have tetrahedra with Blöchl's correction."}, "notes": ["The constants are the independent ones, in Voigt's notation, with x along a and y in the plane of a and b.", "The first three moduli are a polycrystal's, as Hill's means of Reuss's and Voigt's bounds, and they give the sound speeds and the Debye temperature. The hydrostatic bulk modulus is a single crystal's, in the limit of zero pressure. The minimum conductivity is Cahill's estimate of what vibrations alone would carry in the same solid fully disordered, at high temperature, and isn't the crystal's.", "An elastically stable crystal can still have unstable vibrations.", "The values leave out spin–orbit coupling.", "The remaining notes are on the crystal's structure and ground state.", "The gap of an oxide of Zn, Cd, In or tetravalent Sn in r²SCAN is often half the real one."], "caution": "The crystal's structure or ground state is in some doubt; see the notes after the results.", "structure": {"cell": {"a": 5.763, "b": 8.224, "c": 5.644}, "sites": [["Pb", "4a", 0, 0, 0], ["Cd", "4c", 0.0494, 0.25, 0.4902], ["O", "4c", 0.4245, 0.25, 0.6274], ["O", "8d", 0.1881, 0.5698, 0.684]], "relaxed_in": "r²SCAN", "starting_structure": "a calculated one from the Materials Cloud three-dimensional crystals database, as copied in the data set Massive Atomic Diversity"}, "values": {"bulk_modulus_GPa": 146, "shear_modulus_GPa": 51.9, "young_modulus_GPa": 139, "poisson_ratio": 0.34, "elastically_stable": true, "elastic_constants_GPa": {"C11": 255, "C12": 105, "C13": 127, "C22": 205, "C23": 98.3, "C33": 208, "C44": 46.9, "C55": 48.8, "C66": 52.7}, "density_g_per_cm3": 9.13, "hydrostatic_bulk_modulus_GPa": 145, "bulk_modulus_bounds_GPa": [145, 148], "shear_modulus_bounds_GPa": [51.6, 52.2], "universal_anisotropy_index": 0.09, "bulk_over_shear_modulus": 2.82, "young_moduli_along_x_y_z_GPa": [165, 147, 132], "linear_compressibilities_along_x_y_z_per_TPa": [1.46, 2.92, 2.54], "longitudinal_sound_speed_km_per_s": 4.86, "transverse_sound_speed_km_per_s": 2.38, "mean_sound_speed_km_per_s": 2.68, "debye_temperature_K": 336, "minimum_lattice_thermal_conductivity_W_per_m_K": 0.95}, "ground_state": {"method": "r²SCAN", "program": "dft", "energy_above_hull_meV_per_atom": 26, "magnetic_order": "none"}, "notes_on_the_results": {"notes": ["The remaining notes are on the crystal's structure and ground state.", "The crystal lies 26 meV per atom above another structure of this formula, one built by analogy with a form of CdSnO₃, in space group R-3."]}, "run_times": {"this_property": ["r²SCAN relaxation in a fixed cell for the elastic constants, 6 runs (20 atoms, 1,296 k-points): from 83 s to 1.9 min (both of those: 5 steps) on 16 vCPUs (AMD EPYC), summing to 9.7 min."]}}